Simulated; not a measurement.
{"fragment": "SiClN(CH3)2", "formula": "SiC2H6NCl", "face": "CoSi(100)", "about": "Part of a network of reactions for the thermal atomic layer deposition of CoSi on itself. The slab was cut from the crystal at rev-vdW-DF2's lattice (a = 4.419 Å), and is 7.5 Å thick, with its lowest 50% of atoms held and Co and Si outermost. In rev-vdW-DF2 it had the lowest surface energy, by only 1 to 3%, of 29 endings of 6 low-index faces that aren't polar, each in its smallest cell, at chemical potentials midway between those of the film's equilibria with its two neighbouring solids. In rev-vdW-DF2's tests of this slab with Cl, CO and an adatom, a finer k-mesh than the energies' moved an energy of adsorption by up to 0.008 eV (0.5%), a wider cell (where the site was the same) by 0.005 eV (0.3%), and more held layers by 0.01 eV (0.7%), where the percentages are of those energies' mean size. The clean slab has no moment in rev-vdW-DF2, but r²SCAN+rVV10 has a magnetic state that is 20 meV an atom lower, which isn't used.", "method": "Plane-wave PAW DFT. rev-vdW-DF2 made the structures and vibrations, from starts that learned potentials proposed, and r²SCAN+rVV10, optB88-vdW and RPBE are single points on those structures. optB88-vdW is close kin to rev-vdW-DF2, so their agreement shows little, and RPBE has no dispersion, so it binds large fragments too weakly. A star marks what is adsorbed. Each fragment is alone in its cell on a clean face, where a film that grows is crowded and rough. Energies are electronic, with no zero-point energy unless they say so. The slab is Co48Si48, with its lowest 48 atoms held, in a cell of 1.17 nm² by 25 Å, with a dipole correction. Its k-mesh is 2×2 shifted for structures and 3×3 for energies, which are extrapolated from a Gaussian smearing of 0.2 eV. Each energy had a search for lower electronic states. rev-vdW-DF2's also tested for a magnet, and the other methods have spin only where it found one. Free molecules and solids were relaxed in rev-vdW-DF2 too, in cells and meshes of their own, and each method has one cutoff for them and the slab. Atoms count as bonded within 1.22 times the sum of their covalent radii plus 0.1 Å, and hollows of different stacking aren't told apart. Wavenumbers are with the slab held still, so by the reduced mass the stretch of a bond to one of its atoms is too low, by up to about half where that atom is much the lighter.", "search": "The learned potential PET-MAD relaxed 112 starts, which were made by docking it at random sites. It then tried 96 changes to the lowest. Another learned potential relaxed 144 more starts. DFT relaxed 5 of the proposed structures.", "known_errors": ["Against 9 binding energies of H, O and small molecules on Ru, Rh and Ir, derived from measurements, the mean absolute error was 0.33 eV (29% of the mean size) in rev-vdW-DF2, 0.49 (43%) in r²SCAN+rVV10, 0.33 (29%) in optB88-vdW and 0.29 (25%) in RPBE. In rev-vdW-DF2, all of them were too strong. RPBE's error is mostly that of NH₃ and two alkanes, which it binds too weakly or not at all. In rev-vdW-DF2, 7 differences between them of over 0.2 eV (0.61 on average) were 25% off, and 100% had the right sign. So rev-vdW-DF2 missed our pass mark (0.2 eV and 25%, with differences under 50% off and 85% right in sign). Trends between faces are barely tested. No measured case had a halogen, a precursor or a large ligand, or was on Mo or a compound.", "A random 75 early fragments were searched again, about three times as hard and from another seed. In rev-vdW-DF2 that found a state over 0.1 eV lower (3% of a mean formation energy) in 6 of them, by at most 0.8 eV. The larger ones among them had had about 50 to 65 starts on PET-MAD, where later ones have 112."], "first_starts_that_became_something_else_on_PET-MAD": {"SiN(CH3)2* + Cl*": 3}, "formation_energy_eV": {"reaction": "2 CH4(g) + NH3(g) + SiH4(g) + HCl(g) → SiClN(CH3)2* + 5 H2(g)", "rev-vdW-DF2": -0.9, "r²SCAN+rVV10": -0.93, "optB88-vdW": -0.84, "RPBE": 0.91, "range": "1.84 eV, 206% of their mean size (0.09 eV without RPBE)", "signs": "differ, but only by RPBE's"}, "in_rev-vdW-DF2": {"bonded": "N to 1 Si; Si to 2 Co and 2 Si", "bonds_to_the_slab_Å": {"N5–Si(s)": [1.97], "Si10–Co(s)": [2.16, 2.33], "Si10–Si(s)": [2.47, 2.82]}, "own_bonds_Å": {"C1–N5": 1.48, "N5–C6": 1.48, "N5–Si10": 1.9, "Si10–Cl11": 2.1}, "bader_charge_e": -0.1, "bader_charges_e": {"C1": 0.28, "N5": -1.48, "C6": 0.28, "Si10": 1.4, "Cl11": -0.74}, "work_function_eV": {"clean": 4.79, "with_it": 4.25}, "d_band_centre_of_the_bonded_atoms_when_clean_eV": -1.2, "largest_move_of_a_slab_atom_Å": 0.18, "wavenumbers_cm-1": "59 76 94 136 164 205 208 235 239 323 338 369 457 520 553 877 999 1067 1099 1139 1195 1363 1389 1403 1430 1434 1449 2765 2931 2950 3000 3003 3025", "poses_and_their_eV_above_it_on_the_structures_mesh": [["N to 1 Si; Si to 2 Co and 2 Si", 0.0], ["N to 1 Co; Si to 3 Co and 1 Si", 0.13], ["N to 1 Co; Si to 2 Co and 2 Si; Cl to 1 Co", 0.24], ["N to 1 Co; Si to 2 Co and 2 Si; Cl to 1 Co", 0.29], ["Si to 2 Co and 2 Si; Cl to 1 Co", 0.3]], "structure_Å": "C1 0.00 0.00 2.81; H2 -1.05 -0.32 2.81; H3 0.32 0.22 3.84; H4 0.62 -0.80 2.39; N5 0.14 1.22 1.97; C6 -0.67 2.32 2.53; H7 -0.32 2.56 3.55; H8 -0.54 3.24 1.92; H9 -1.73 2.03 2.56; Si10 1.91 1.61 1.41; Cl11 2.76 2.48 3.11; Si(s) -0.04 1.01 0.02; Co(s) 1.59 2.58 -0.70; Si(s) 3.82 1.67 -0.68; Co(s) 2.32 0.09 -0.07"}, "run_times": ["a search for a fragment's poses with the learned potential PET-MAD (107 atoms): 930 s on 16 vCPUs (AMD EPYC).", "relaxations with a learned potential, and not DFT (107 atoms): 23 s on one shared H100.", "rev-vdW-DF2 relaxation of a slab, 6 runs (96 to 107 atoms): 26 to 232 s each on 16 vCPUs (AMD EPYC).", "rev-vdW-DF2 single point on a slab, with a search for lower electronic states, 3 runs (96 to 107 atoms): 18 to 899 s each on 16 vCPUs (AMD EPYC, Intel Xeon).", "r²SCAN+rVV10 single point on a slab, with a search for lower electronic states, 2 runs (96 to 107 atoms): 173 to 251 s each on 16 vCPUs (AMD EPYC).", "optB88-vdW single point on a slab, with a search for lower electronic states, 2 runs (96 to 107 atoms): 42 to 86 s each on 16 vCPUs (AMD EPYC).", "RPBE single point on a slab, with a search for lower electronic states, 2 runs (96 to 107 atoms): 36 to 69 s each on 16 vCPUs (AMD EPYC).", "rev-vdW-DF2 force constants of an adsorbate by finite differences in the DFT code, 2 runs (107 atoms): 879 to 1,044 s each on 16 vCPUs (AMD EPYC)."]}